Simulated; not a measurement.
{"formula": "ZnInON", "space_group": "Pmc2_1", "property": "infrared spectrum", "method": {"name": "r²SCAN, from the harmonic vibrations at Γ and the Born charges", "program": "dft", "known_error": "In our tests of r²SCAN on 200 measured infrared and Raman lines of 41 crystals, half of the frequencies were within 1.6% and nine in ten within 7%, soft ones worst, but no intensity was compared with a measurement."}, "notes": ["By symmetry, the optical modes are 4A2, seen in Raman spectra alone; and 7A1 + 3B1 + 7B2, seen in both Raman and infrared spectra.", "Only a few kinds of bond are examined in naming a mode's motion, so it may also stretch others.", "The lines are at their harmonic, transverse frequencies. Stability away from Γ wasn't calculated. Intensities are areas, averaged over directions and for a mole of the formula as it's written. A relative one has the largest as 100, and is null where symmetry forbids the line. Brackets give the direction of the field that is absorbed. Only the main shares of the kinetic energy are given.", "The remaining notes are on the crystal's structure and ground state.", "The gap of an oxide of Zn, Cd, In or tetravalent Sn in r²SCAN is often half the real one."], "caution": "Some of these results are doubtful; see the notes after them.", "values": {"infrared_active_lines": 17, "strongest_line_cm-1": 386, "its_intensity_km_per_mol": 655, "total_intensity_km_per_mol": 2904, "highest_polar_longitudinal_frequency_cm-1": 667, "lines": [{"frequency_cm-1": 72, "symmetry": "A2", "relative_intensity": null, "raman_active": true, "kinetic_energy": "In 91%"}, {"frequency_cm-1": 84, "symmetry": "A1 (∥ c)", "relative_intensity": 0, "raman_active": true, "kinetic_energy": "In 57%, Zn 33%"}, {"frequency_cm-1": 104, "symmetry": "A2", "relative_intensity": null, "raman_active": true, "kinetic_energy": "Zn 94%"}, {"frequency_cm-1": 119, "symmetry": "B2 (∥ b)", "relative_intensity": 0, "raman_active": true, "kinetic_energy": "In 57%, Zn 35%"}, {"frequency_cm-1": 129, "symmetry": "B1 (∥ a)", "relative_intensity": 0, "raman_active": true, "kinetic_energy": "Zn 63%, In 34%"}, {"frequency_cm-1": 163, "symmetry": "A1 (∥ c)", "relative_intensity": 0, "raman_active": true, "kinetic_energy": "Zn 59%, In 35%"}, {"frequency_cm-1": 202, "symmetry": "B2 (∥ b)", "relative_intensity": 0, "raman_active": true, "kinetic_energy": "Zn 55%, In 41%"}, {"frequency_cm-1": 221, "symmetry": "A1 (∥ c)", "relative_intensity": 2, "raman_active": true, "kinetic_energy": "Zn 61%, In 38%"}, {"frequency_cm-1": 249, "symmetry": "B2 (∥ b)", "relative_intensity": 0, "raman_active": true, "kinetic_energy": "Zn 66%, In 31%"}, {"frequency_cm-1": 271, "symmetry": "B1 (∥ a)", "relative_intensity": 75, "raman_active": true, "kinetic_energy": "O 90%"}, {"frequency_cm-1": 272, "symmetry": "A2", "relative_intensity": null, "raman_active": true, "kinetic_energy": "O 94%"}, {"frequency_cm-1": 382, "symmetry": "A1 (∥ c)", "relative_intensity": 93, "raman_active": true, "kinetic_energy": "O 82%"}, {"frequency_cm-1": 386, "symmetry": "B2 (∥ b)", "relative_intensity": 100, "raman_active": true, "kinetic_energy": "O 72%, N 16%"}, {"frequency_cm-1": 425, "symmetry": "A1 (∥ c)", "relative_intensity": 34, "raman_active": true, "kinetic_energy": "O 76%"}, {"frequency_cm-1": 449, "symmetry": "B2 (∥ b)", "relative_intensity": 41, "raman_active": true, "kinetic_energy": "O 80%"}, {"frequency_cm-1": 539, "symmetry": "B2 (∥ b)", "relative_intensity": 5, "raman_active": true, "kinetic_energy": "N 70%, O 25%", "motion": "stretches Zn–N"}, {"frequency_cm-1": 545, "symmetry": "A1 (∥ c)", "relative_intensity": 23, "raman_active": true, "kinetic_energy": "N 80%", "motion": "stretches Zn–N"}, {"frequency_cm-1": 562, "symmetry": "A1 (∥ c)", "relative_intensity": 1, "raman_active": true, "kinetic_energy": "N 82%, O 15%", "motion": "stretches Zn–N"}, {"frequency_cm-1": 596, "symmetry": "A2", "relative_intensity": null, "raman_active": true, "kinetic_energy": "N 91%", "motion": "stretches In–N"}, {"frequency_cm-1": 596, "symmetry": "B2 (∥ b)", "relative_intensity": 0, "raman_active": true, "kinetic_energy": "N 87%", "motion": "stretches Zn–N"}, {"frequency_cm-1": 610, "symmetry": "B1 (∥ a)", "relative_intensity": 67, "raman_active": true, "kinetic_energy": "N 91%", "motion": "stretches In–N"}]}, "structure": {"cell": {"a": 3.48, "b": 5.803, "c": 5.474}, "sites": [["Zn", "2a", 0, 0.1532, 0], ["In", "2b", 0.5, 0.3176, 0.4899], ["O", "2b", 0.5, 0.3267, 0.8824], ["N", "2a", 0, 0.1616, 0.3601]], "relaxed_in": "r²SCAN", "starting_structure": "a calculated one from the Open Quantum Materials Database"}, "ground_state": {"method": "r²SCAN", "program": "dft", "energy_above_hull_meV_per_atom": 58, "magnetic_order": "none"}, "notes_on_the_results": {"notes": ["The second strongest line, at 382 cm⁻¹, is 93% as strong as the strongest, so a small error could make them change places.", "The Born charges, as means over directions and each element's atoms, are 2.10 for Zn, 2.94 for In, −2.63 for O and −2.41 for N."]}, "run_times": {"this_property": ["r²SCAN DFPT Γ-point phonons, permittivity and Born charges with their ground state (8 atoms, 350 k-points, further k-points of its own for the field's response): 97 s on 16 vCPUs (Intel Xeon)."]}}